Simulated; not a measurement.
{"step": "AlH2* + CuI* → AlH2I* + Cu*", "face": "θ-CuAl₂(001)", "about": "Part of a network of reactions for the thermal atomic layer deposition of CuAl2 on itself. The slab was cut from the crystal at rev-vdW-DF2's lattice (a = 6.044, c = 4.870 Å), and is 7.1 Å thick, with its lowest 55% of atoms held and Al outermost. In rev-vdW-DF2 it had the lowest surface energy of 29 endings of 9 low-index faces that aren't polar, each in its smallest cell, at chemical potentials midway between those of the film's equilibria with its two neighbouring solids. In rev-vdW-DF2's tests of this slab with Cl, CO and an adatom, a finer k-mesh than the energies' moved an energy of adsorption by up to 0.07 eV (5.8%), a wider cell (where the site was the same) by 0.02 eV (1.8%), and more held layers by 0.10 eV (8.0%), where the percentages are of those energies' mean size. The film is taken to be this form of the crystal, though it may grow in another, or be amorphous.", "method": "Plane-wave PAW DFT in our DFT code. rev-vdW-DF2 made the structures and vibrations, from starts that learned potentials proposed, and r²SCAN+rVV10, optB88-vdW and RPBE are single points on those structures. optB88-vdW is close kin to rev-vdW-DF2, so their agreement shows little, and RPBE has no dispersion, so it binds large fragments too weakly. A star marks what is adsorbed. Each fragment is alone in its cell on a clean face, where a film that grows is crowded and rough. Energies are electronic, with no zero-point energy unless they say so. The slab is Al64Cu24, with its lowest 48 atoms held, in a cell of 1.46 nm² by 25 Å, with a dipole correction. Its k-mesh is 3×3 for structures and 3×3 for energies, which are extrapolated from a Gaussian smearing of 0.2 eV. Each energy had a search for lower electronic states. rev-vdW-DF2's also tested for a magnet, and the other methods have spin only where it found one. Wavenumbers are with the slab held still, so by the reduced mass the stretch of a bond to one of its atoms is too low, by up to about half where that atom is much the lighter. Reactants and products are each at their lowest found, and apart, from runs that aren't among those timed here. For a metal complex that any cycle doses, a whole silane, H2, O2, O3 and N2O, that is only among the forms in which it lands from the gas. Atoms count as bonded within 1.22 times the sum of their covalent radii plus 0.1 Å, and hollows of different stacking aren't told apart.", "search": "The learned potential PET-MAD began 18 scans and 40 guesses with the bonds half made, and refined the lowest, which it also tried at 24 other places. Another learned potential climbed from 32 copies of the lowest tops. DFT tried 3 of the lowest paths, and a lower one may exist. Moves between sites and conformers are taken to be faster than the step. One calculator jumped between all these structures, which is the likely cause of any warning on its trajectory's energy.", "known_errors": ["Against 15 barriers of small molecules on Ru, Rh, Ir and NiAl, derived from measurements (three are those of functionals that match molecular beams, one of them RPBE), the mean absolute error was 0.41 eV (46% of the mean size) in rev-vdW-DF2, 0.50 (55%) in r²SCAN+rVV10, 0.35 (39%) in optB88-vdW and 0.16 (18%) in RPBE. On average rev-vdW-DF2 put the 7 from the gas 0.56 eV (77%) too low, the 5 splittings on the surface 0.29 eV (31%) too low and the 3 recombinations 0.28 eV (22%) too high. In rev-vdW-DF2, 29 differences between them of over 0.2 eV (0.87 on average) were 58% off, and 86% had the right sign. So rev-vdW-DF2 missed our pass mark (0.2 eV and 25%, with differences under 50% off and 85% right in sign). RPBE met it. Trends between faces are barely tested. No measured case had a halogen, a precursor or a large ligand, or was on Mo or a silicide.", "In all 26 whole reactions that were checked against tabulated enthalpies (of metal halides, carbonyls and RuO₄), all four methods put the way from the gaseous precursor to the film too far uphill, by a mean 1.6 to 1.9 eV a molecule (47% to 57% of the mean size). Their spread doesn't show this error, and how it's shared among the steps is unknown.", "A random 162 steps were searched again on PET-MAD alone, about three times as hard and from another seed. In rev-vdW-DF2 its top was over 0.1 eV lower (about 14% of a typical barrier) in 24, and that much higher in 11. Only 10 of the lower ones were converged saddles that lead to the products, and those were at most 0.5 eV lower.", "As a test of the program alone, VASP made r²SCAN+rVV10 single points on the same structures for 1099 steps of smaller fragments without spin. Its barriers differed from our DFT code's by a mean 0.004 eV (0.6% of their mean size), and by at most 0.03."], "outcome": "The top is a saddle that was converged on DFT's forces, with a negative curvature along its mode. DFT relaxations from its two sides gave the structures before and after it. Those could stop at 0.05 eV/Å, so either may be a shelf and no true minimum.", "top_above_the_reactants_eV": {"rev-vdW-DF2": 0.49, "r²SCAN+rVV10": 0.42, "optB88-vdW": 0.46, "RPBE": 0.61, "range": "0.19 eV, 38% of their mean size (0.07 eV without RPBE)"}, "reaction_energy_eV": {"rev-vdW-DF2": 0.27, "r²SCAN+rVV10": 0.13, "optB88-vdW": 0.24, "RPBE": 0.37, "range": "0.24 eV, 95% of their mean size (0.14 eV without RPBE)", "signs": "agree"}, "rates": {"about": "By transition-state theory, at kT/h over the highest in free energy of the top and the two sides, with no tunnelling, diffusion or count of equivalent paths. Where two fragments meet, a constant is per site, and is to be multiplied by both coverages. The adsorbate's atoms vibrate harmonically on a rigid slab, with imaginary modes and those under 50 cm⁻¹ raised to that, which understates the entropy of what is loosely bound.", "°C": [200, 300, 400], "forward": {"rev-vdW-DF2_zero_point_change_to_the_top_eV": 0.01, "rev-vdW-DF2_prefactor_over_the_top_at_300_°C_per_s": "1.3e+12", "log10_rate_constant_per_s": {"rev-vdW-DF2": [6.8, 7.7, 8.4], "r²SCAN+rVV10": [7.5, 8.3, 8.9], "optB88-vdW": [7.1, 8.0, 8.6], "RPBE": [5.5, 6.7, 7.5], "range": [2.0, 1.6, 1.4], "range_without_RPBE": [0.7, 0.6, 0.5]}}, "backward": {"rev-vdW-DF2_zero_point_change_to_the_top_eV": -0.01, "rev-vdW-DF2_prefactor_over_the_top_at_300_°C_per_s": "2.4e+12", "log10_rate_constant_per_s": {"rev-vdW-DF2": [10.2, 10.6, 10.9], "r²SCAN+rVV10": [9.3, 9.9, 10.3], "optB88-vdW": [10.1, 10.5, 10.8], "RPBE": [9.9, 10.3, 10.7], "range": [0.9, 0.7, 0.6], "range_without_RPBE": [0.9, 0.7, 0.6]}}}, "in_rev-vdW-DF2": {"apart": {"AlH2*": "Al to 4 Al and 1 Cu; H to 1 Al (×2)", "CuI*": "Cu to 4 Al and 1 Cu; I to 1 Al", "AlH2I*": "Al to 4 Al and 1 Cu; H to 1 Al (×2); I to 1 Al", "Cu*": "Cu to 4 Al and 2 Cu"}, "along_the_path": {"before": {"eV_against_the_top_on_the_structures_mesh": -0.06, "parting_Cu4–I5_Å": 2.65, "forming_Al1–I5_Å": 4.0, "bonded": "Al to 4 Al and 1 Cu; H to 1 Al (×2); Cu to 3 Al and 1 Cu; I to 1 Al"}, "top": {"eV_against_the_top_on_the_structures_mesh": 0.0, "parting_Cu4–I5_Å": 3.26, "forming_Al1–I5_Å": 3.56, "bonded": "Al to 4 Al and 1 Cu; H to 1 Al (×2); Cu to 4 Al and 2 Cu; I to 1 Al"}, "after": {"eV_against_the_top_on_the_structures_mesh": -0.18, "parting_Cu4–I5_Å": 4.76, "forming_Al1–I5_Å": 2.81, "bonded": "Al to 4 Al and 1 Cu; H to 1 Al (×2); Cu to 4 Al and 2 Cu; I to 1 Al"}}, "at_the_top": {"bonds_to_the_slab_Å": {"Al1–Al(s)": [2.61, 2.76, 2.77, 3.02], "Al1–Cu(s)": [2.66], "H2–Al(s)": [1.75], "H3–Al(s)": [1.76], "Cu4–Al(s)": [2.35, 2.37, 2.38, 2.76], "Cu4–Cu(s)": [2.55, 2.64], "I5–Al(s)": [2.74]}, "own_bonds_Å": {"Al1–H2": 1.77, "Al1–H3": 1.76}, "bader_charge_e": "not given, as its basins were doubtful", "work_function_eV": {"clean": 4.06, "with_it": 4.36}, "d_band_centre_of_the_bonded_atoms_when_clean_eV": -3.8, "largest_move_of_a_slab_atom_Å": 0.97, "wavenumbers_cm-1": "26i 36 88 98 150 152 187 199 231 543 686 1097 1161 1177 1214", "structure_Å": "Al1 0.00 0.00 1.75; H2 -0.91 1.51 1.76; H3 1.42 0.98 2.09; Cu4 5.23 -1.99 0.52; I5 2.81 -1.98 2.70; Cu(s) 0.41 -0.02 -0.88; Al(s) -1.72 -1.18 0.18; Al(s) -0.68 2.13 0.13; Al(s) 1.56 -2.13 0.27; Al(s) 2.00 1.45 0.49; Al(s) 5.52 -2.10 -2.22; Cu(s) 3.48 -3.04 -1.01; Cu(s) 6.39 -0.07 -0.88; Al(s) 3.92 -0.12 -0.13; Al(s) 5.46 -4.29 0.10; Al(s) 7.56 -2.19 0.08"}}, "doubts": ["Some of these results are doubtful; see the notes after them."], "notes_on_the_results": {"doubts": ["Cu* moves distant atoms of the slab by up to 0.63 Å, so its energy may include a change of the face itself.", "The top moves an atom of the slab by 0.97 Å, so it doesn't simply lie on the face as that was cut."]}, "run_times": ["a search for a fragment's poses with the learned potential PET-MAD (91 atoms): 137 s on 16 vCPUs (AMD EPYC).", "a search for a step's saddles with the learned potential PET-MAD (93 atoms): 1,214 s on 16 vCPUs (AMD EPYC).", "rev-vdW-DF2 search for a saddle and its ends in our DFT code, with the learned potential PET-MAD choosing the steps (93 atoms): 1,624 s on 16 vCPUs (AMD EPYC).", "rev-vdW-DF2 relaxation of a slab in our DFT code (88 atoms): 45 s on 16 vCPUs (AMD EPYC).", "rev-vdW-DF2 single point on a slab in our DFT code, with a search for lower electronic states, 3 runs (88 to 93 atoms): 29 to 276 s each on 16 vCPUs (AMD EPYC).", "r²SCAN+rVV10 single point on a slab in our DFT code, with a search for lower electronic states, 2 runs (88 to 93 atoms): 112 to 147 s each on 16 vCPUs (AMD EPYC).", "optB88-vdW single point on a slab in our DFT code, with a search for lower electronic states, 2 runs (88 to 93 atoms): 32 to 52 s each on 16 vCPUs (AMD EPYC).", "RPBE single point on a slab in our DFT code, with a search for lower electronic states, 2 runs (88 to 93 atoms): 34 to 41 s each on 16 vCPUs (AMD EPYC).", "searches for saddles and their ends with a learned potential, and not DFT (93 atoms): 20 s on one shared H100.", "rev-vdW-DF2 force constants of an adsorbate by finite differences in our DFT code (93 atoms): 738 s on 16 vCPUs (AMD EPYC)."]}